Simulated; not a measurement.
{"formula": "Ni2Pd5", "space_group": "C2/c", "property": "orbital make-up of the electronic states", "method": {"name": "r²SCAN, with Löwdin's projections of the states", "program": "our DFT code", "known_error": "In our tests on 61 crystals, our DFT code and VASP agreed within 0.05 eV on a centre and 1 point on a share nine times in ten, but another choice of orbitals often changes a share by 10 to 60% of itself, and typically moves a centre by 0.1 eV, or by 0.3 for an early metal's d and 0.7 for a metal's p."}, "notes": ["Our DFT code projects the states on free atoms' orbitals, made orthogonal by Löwdin's method, and our own script averages over energy, so counts and shares are approximate.", "A shell's centre is the mean energy of the middle 80% of its filled states, over all its element's atoms, and its marks are the means around their 10% and 90% points. Its count includes its share of the bonds, so a formally empty shell has one too.", "Energies are from the Fermi level, and states are counted down to −12 eV. A shell may have gaps between its marks, so its centre is a mean and needn't be a level. Weight in a distant band can pull a mark far out, and the centre too.", "Densities of states are of both spins, and are converged to about 5%, except beside narrow peaks and in dips. Those at the Fermi level are averaged over about 0.1 eV, so beside a steep edge they take in its tail.", "The rest of the states lies in shells that aren't named, such as most elements' outer s, or in no orbital, as between the atoms. Most metals' empty p shells aren't projected on, so their neighbours' counts and shares take in part of that weight.", "The remaining notes are on the crystal's structure and ground state.", "r²SCAN can give a metal moments that are too large, or that the real one lacks, and can choose the wrong order."], "caution": "The crystal's structure or ground state is in some doubt; see the notes after the results.", "values": {"filled_shells": {"Ni 3d": {"electrons_per_atom": 8.6, "centre_eV": -2.36, "lower_mark_eV": -4.3, "upper_mark_eV": -0.7}, "Pd 4d": {"electrons_per_atom": 9.3, "centre_eV": -2.77, "lower_mark_eV": -4.8, "upper_mark_eV": -0.7}}, "states_at_the_fermi_level_per_eV_per_atom": 0.85, "mean_states_per_eV_per_atom_in_ranges_from_the_fermi_level": {"−1.5 to 0 eV": 1.68, "−0.3 to 0 eV": 0.89, "0 to 0.3 eV": 0.75, "0 to 1.5 eV": 0.55}, "shares_at_the_fermi_level_percent": {"Pd 4d": 57, "Ni 3d": 30, "the rest": 13}, "states_at_the_fermi_level_per_eV_per_atom_of_its_element": {"Ni 3d": 0.9, "Pd 4d": 0.68}}, "structure": {"cell": {"a": 12.117, "b": 4.643, "c": 7.005, "beta": 94.46}, "sites": [["Ni", "8f", 0.0715, 0.1816, 0.1092], ["Pd", "4e", 0, 0.7089, 0.25], ["Pd", "8f", 0.1326, 0.3266, 0.4577], ["Pd", "8f", 0.2158, 0.1649, 0.822]], "relaxed_in": "r²SCAN", "starting_structure": "a calculated one from the Alexandria database"}, "ground_state": {"method": "r²SCAN", "program": "our DFT code", "energy_above_hull_meV_per_atom": 49, "magnetic_order": "ferromagnetic"}, "notes_on_the_results": {"notes": ["Within 1.5 eV of the Fermi level the density of states, per eV and atom and averaged over about 0.1 eV, is highest (2.02) at −0.90 eV. Within 1.5 eV of the Fermi level it is lowest (0.26) at the upper end of that range.", "The remaining notes are on the crystal's structure and ground state.", "Another structure of this formula, one from our own calculations in space group I4/mmm, lies 48 meV per atom below the crystal."]}, "run_times": {"this_property": ["Our DFT code, r²SCAN single point with density of states (14 atoms, 320 k-points, 2,250-point k-mesh for the density of states, spin-polarised): 3.9 min on 16 vCPUs (AMD EPYC)."]}}